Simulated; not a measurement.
{"formula": "VWCr2", "space_group": "P4/mmm", "property": "electric field gradients and quadrupole couplings", "method": {"name": "r²SCAN", "program": "dft", "known_error": "In our tests on 74 crystals, none a known magnet or with a U, 83 quadrupole couplings lay typically 10% from the measured ones, but small ones can be far off, and in four salts with nearly degenerate d orbitals Fe's Mössbauer splittings were mostly 1.6 to 3 times too large."}, "notes": ["The gradients are for atoms at rest. Vzz is the tensor's principal value of largest size. A coupling is the size of eQVzz/h, for the isotope's tabulated quadrupole moment Q (Stone, IAEA, INDC(NDS)-0833, 2021).", "Spin–orbit coupling is left out, which can move the gradients at and beside W. In our tests it moved some heavy elements' by next to nothing, and Bi's in Bi₂Se₃ by over half.", "We haven't compared a gradient at W with measurement, so the known error doesn't cover it.", "The gradients are those of the magnetic state, whose order, uneven filling of the orbitals or slight distortion can give a site a gradient or an asymmetry that the structure's symmetry forbids. Where it makes a site's atoms differ, the largest is given. An NQR line leaves out the hyperfine field of that order, which would split it.", "The remaining notes are on the crystal's structure and ground state.", "r²SCAN puts the magnetic metals Cr, Fe and Co too low in energy beside many of their compounds, so one that has been made can seem unstable, most of all where that element is among its competing phases.", "r²SCAN can give a metal moments that are too large, or that the real one lacks, and can choose the wrong order."], "caution": "Some of these results are doubtful; see the notes after them.", "values": {"sites": {"V": {"Vzz_1e21_V_per_m2": 0.27, "asymmetry": 0.0, "Vzz_axis": "along c", "isotope": "51V", "quadrupole_coupling_size_MHz": 0.338, "highest_NQR_line_MHz": 0.072}, "W": {"Vzz_1e21_V_per_m2": -2.48, "asymmetry": 0.0}, "Cr": {"Vzz_1e21_V_per_m2": -0.91, "asymmetry": 0.78, "isotope": "53Cr", "quadrupole_coupling_size_MHz": 3.29, "highest_NQR_line_MHz": 1.8}}}, "structure": {"cell": {"a": 4.209, "c": 2.982}, "sites": [["V", "1a", 0, 0, 0], ["W", "1c", 0.5, 0.5, 0], ["Cr", "2e", 0, 0.5, 0.5]], "relaxed_in": "r²SCAN", "starting_structure": "a calculated one from the Alexandria database"}, "ground_state": {"method": "r²SCAN", "program": "dft", "energy_above_hull_meV_per_atom": 100, "magnetic_order": "ferrimagnetic"}, "notes_on_the_results": {"notes": ["By Löwdin's projections, V's d orbitals hold 3.87 electrons, and dxy + dx²−y² − (dxz + dyz)/2 − dz² is 0.00, with z along the axis of Vzz. These counts move charge from anions to cations, so they compare only between sites with like neighbours, and to about 0.03 electron. A positive imbalance makes Vzz more positive, but uneven p orbitals, which aren't counted, often outweigh it.", "At W and Cr, a coarser mesh of k-points may change the gradient by up to a quarter, or by 0.04 × 10²¹ V/m² where it is small."]}, "run_times": {"this_property": ["r²SCAN single point with electric field gradients, 2 runs (4 atoms, spin-polarised): 45 s (7,200 k-points) and 2.2 min (18,772 k-points) on 16 vCPUs (Intel Xeon).", "r²SCAN single point (4 atoms, 3,872 k-points, spin-polarised): 75 s on 4 vCPUs (AMD EPYC).", "Together these used 52 vCPU-minutes."]}}